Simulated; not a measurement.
{"formula": "Mg2SiSe4", "space_group": "Pnma", "property": "point defect", "of": {"defect": "interstitial Se"}, "method": {"name": "HSE06 supercell at one k-point, with the atoms held where r²SCAN left them after a search in PBEsol, and corrected for its size", "program": "VASP 6.6.1, with our DFT code for the band gap and the permittivities, and pydefect 0.10.1 for the correction", "known_error": "This sort of defect wasn't checked systematically, but donors' levels deeper than 0.1 eV were 0.3 eV from measured ones on average, and anion vacancies' 0.5 eV."}, "notes": ["Charges from +6 to −2 were calculated, in a supercell of 56 atoms whose images lie 10.0 Å apart. There, at one mean-value k-point, away from Γ, VASP relaxed 29 defect structures with PBEsol, and then, with r²SCAN, the best at each charge that the defect held. A relaxation stops, often at its first step in the second functional, once it is predicted to gain under 4 meV more in the first or 8 meV in the second, and that gain is counted. One that runs out of steps may have up to 50 meV left. The size correction (after Kumagai and Oba) uses a static permittivity of 9.4 to 10.7 by axis.", "VASP then ran HSE06 on six of the defect's structures and on the perfect cell, with the atoms held. Those are the states that were stable in r²SCAN or might become so, and the hybrid hasn't tested any other charge. The valence-band top is the perfect cell's highest level, moved by r²SCAN's step from its k-point to the true top, and the gap of 3.1 eV is HSE06's by our DFT code.", "Only its likeliest places were calculated, so a lower one may have been missed. Only the nearest neighbours are listed, so longer bonds may be left out.", "The remaining notes are on the crystal's structure and ground state.", "The gap in r²SCAN is typically 20 to 30% too narrow, by our tests."], "caution": "Some of these results are doubtful; see the notes after them.", "values": {"host_band_gap_eV": 3.07, "stable_charges": [2, 0, -2], "further_charges_may_be_stable": true, "transition_levels": [{"charges": "+2/0", "above_valence_band_eV": 0.4, "below_conduction_band_eV": 2.67}, {"charges": "0/-2", "above_valence_band_eV": 2.47, "below_conduction_band_eV": 0.6}]}, "structure": {"cell": {"a": 13.405, "b": 7.831, "c": 6.254}, "sites": [["Mg", "4a", 0, 0, 0], ["Mg", "4c", 0.2318, 0.25, 0.4939], ["Si", "4c", 0.4111, 0.25, 0.9045], ["Se", "4c", 0.0677, 0.25, 0.7431], ["Se", "4c", 0.4076, 0.25, 0.2646], ["Se", "8d", 0.1673, 0.5212, 0.2491]], "relaxed_in": "r²SCAN", "starting_structure": "a calculated one from the Materials Project"}, "ground_state": {"method": "r²SCAN", "program": "our DFT code", "energy_above_hull_meV_per_atom": 0, "magnetic_order": "none"}, "notes_on_the_results": {"notes": ["As the Fermi level rises through the gap, the defect's charge goes from +2 to 0, then −2. (+2/0) lies 0.40 eV above the valence-band top and 2.67 eV below the conduction-band bottom. It takes more than one electron at once, but there the charge +1 lies 0.02 eV higher, so near that a negative U isn't shown. (0/−2) lies 2.47 eV above the valence-band top and 0.60 eV below the conduction-band bottom. It takes more than one electron at once (negative U), and there the charge −1 lies 0.33 eV higher.", "Counting from the valence-band top, the study from r²SCAN's energies, in the same gap, has (+2/+1) at 0.36 eV; (+1/0) at 0.50 eV; (0/−2) at 2.47 eV.", "At a charge of −2, it has 1 Si at 2.30 Å and 1 Mg at 2.58 Å. At a charge of 0, it has 1 Se at 2.29 Å and 2 Mg at 2.56 to 2.61 Å, and one Se atom has moved 1.1 Å away from it. At a charge of +2, it has 3 Se at 2.48 to 2.69 Å and 1 Mg at 2.65 Å.", "HSE06 often makes so wide a gap too narrow, by a few tenths of an eV or, in the widest, by over 2 eV, so levels may lie further from one edge or both than is given, and one just inside the true gap may be missed."]}, "run_times": {"this_property": ["Our DFT code, r²SCAN single point (28 atoms, 18 k-points): 23 s on 4 vCPUs (AMD EPYC).", "Our DFT code, HSE06 single point (28 atoms, 18 k-points): 1.9 min on 32 vCPUs (AMD EPYC).", "Our DFT code, r²SCAN single point with band energies (28 atoms, 32 k-points, bands at 4 k-points): 14 s on 16 vCPUs (AMD EPYC).", "Our DFT code, r²SCAN DFPT Γ-point phonons, permittivity and Born charges with their ground state (28 atoms, 24 k-points, further k-points of its own for the field's response): 3.7 min on 16 vCPUs (AMD EPYC).", "pydefect, finite-size charge corrections, 36 runs: 2 to 3 s each on 4 vCPUs, summing to 90 s.", "Its runs, timed or not, include those on the perfect crystal, and the semilocal search for the defect's structures."]}}